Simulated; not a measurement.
{"formula": "AgCuS", "space_group": "Cmcm", "property": "electronic permittivity and Born charges", "method": {"name": "HSE06 perturbation theory, with the ions held, on the structure from r²SCAN", "program": "dft", "known_error": "In our tests of HSE06 on 19 crystals without moments, the electronic permittivity was typically 2% from the measured one, and at worst 35% too low."}, "notes": ["The indices and the reflectance, at normal incidence, hold well below the gap and above the vibrations, and the polarisability is by Clausius and Mossotti's relation. A single permittivity is a mean over directions, and the single index and the reflectance follow from the mean electronic permittivity. The principal indices are listed lowest first, and the birefringence is their spread.", "Tensors have x along a and y in the plane of a and b, and a Born tensor is that of the atom at its site's listed position, with a row for each direction of the field.", "The structure's stability wasn't tested in HSE06.", "The remaining notes are on the crystal's structure and ground state.", "r²SCAN puts Cu's and Ag's filled d levels too high, so such a compound's gap is typically 0.6 to 1.1 eV too narrow, and can close."], "caution": "Some of these results are doubtful; see the notes after them.", "structure": {"cell": {"a": 3.93, "b": 6.767, "c": 8.273}, "sites": [["Ag", "4a", 0, 0, 0], ["Cu", "4c", 0, 0.4708, 0.25], ["S", "4c", 0, 0.8072, 0.25]], "relaxed_in": "r²SCAN", "starting_structure": "a measured one from the Crystallography Open Database"}, "values": {"electronic_permittivity": 7.61, "refractive_index": 2.76, "principal_refractive_indices": [2.669, 2.78, 2.825], "birefringence": 0.156, "reflectance_below_the_gap": 0.219, "electronic_polarisability_Å3_per_formula_unit": 9.03, "electronic_permittivity_tensor": [[7.73, 0, 0], [0, 7.98, 0], [0, 0, 7.12]], "born_charges_e": [{"site": "Ag", "mean": 0.83, "tensor": [[0.52, 0, 0], [0, 0.86, 0.04], [0, 0.01, 1.12]]}, {"site": "Cu", "mean": 0.78, "tensor": [[1.09, 0, 0], [0, 1.2, 0], [0, 0, 0.06]]}, {"site": "S", "mean": -1.62, "tensor": [[-1.61, 0, 0], [0, -2.06, 0], [0, 0, -1.18]]}]}, "ground_state": {"method": "r²SCAN", "program": "dft", "energy_above_hull_meV_per_atom": 17, "magnetic_order": "none"}, "notes_on_the_results": {"notes": ["Where the gap without exact exchange is narrow or closed, as it is here, HSE06's electronic permittivity can be far off.", "The remaining notes are on the crystal's structure and ground state.", "The crystal's relaxation began in space group Cmc2_1 with 6 atoms in the primitive cell, and ended within 0.03 Å of the higher symmetry of space group Cmcm."]}, "run_times": {"this_property": ["HSE06 single point (6 atoms, 108 k-points): 20 s on 16 vCPUs (AMD EPYC).", "HSE06 DFPT permittivity and Born charges with their ground state (6 atoms, 108 k-points, 864-point k-mesh for the field's response in a reduced basis, 1,176-point k-mesh for the sum of the electric susceptibility, 18-point k-mesh for the exact exchange in that response): 12 min on 16 vCPUs (AMD EPYC).", "Together these used 3.4 vCPU-hours."]}}